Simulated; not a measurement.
{"formula": "Tl2Ni3F8", "space_group": "C2/m", "property": "electric field gradients and quadrupole couplings", "method": {"name": "r²SCAN+U (U = 2.4 eV on Ni)", "program": "our DFT code", "known_error": "In our tests on 74 crystals, none a known magnet or with a U, 83 quadrupole couplings lay typically 10% from the measured ones, but small ones can be far off, and in four salts with nearly degenerate d orbitals Fe's Mössbauer splittings were mostly 1.6 to 3 times too large."}, "notes": ["The gradients are for atoms at rest. Vzz is the tensor's principal value of largest size. A coupling is the size of eQVzz/h, for the isotope's tabulated quadrupole moment Q (Stone, IAEA, INDC(NDS)-0833, 2021). A site's number counts its element's sites in the structure's order.", "Spin–orbit coupling is left out, which can move the gradients at and beside Tl. In our tests it moved some heavy elements' by next to nothing, and Bi's in Bi₂Se₃ by over half.", "We haven't compared a gradient at Tl with measurement, so the known error doesn't cover it.", "The gradients are those of the magnetic state, whose order, uneven filling of the orbitals or slight distortion can give a site a gradient or an asymmetry that the structure's symmetry forbids. Where it makes a site's atoms differ, the largest is given. An NQR line leaves out the hyperfine field of that order, which would split it.", "The remaining notes are on the crystal's structure and ground state.", "In our tests on five chlorides and bromides, the gap in r²SCAN with a U was up to 1.5 eV too narrow. We have tested no fluoride, whose gap may be several eV too narrow.", "With spin–orbit coupling a gap in r²SCAN+U is usually too narrow, so it needn't be nearer the real one than the gap without.", "r²SCAN+U can choose the wrong magnetic order, or give one to a crystal that really has none."], "caution": "Some of these results are doubtful; see the notes after them.", "values": {"sites": {"Tl": {"Vzz_1e21_V_per_m2": -11.1, "asymmetry": 0.16}, "Ni1": {"Vzz_1e21_V_per_m2": 3.39, "asymmetry": 0.08, "Vzz_axis": "towards a neighbouring F", "isotope": "61Ni", "quadrupole_coupling_size_MHz": 13.3, "highest_NQR_line_MHz": 6.65}, "Ni2": {"Vzz_1e21_V_per_m2": -2.19, "asymmetry": 0.32, "Vzz_axis": "towards a neighbouring F", "isotope": "61Ni", "quadrupole_coupling_size_MHz": 8.58, "highest_NQR_line_MHz": 4.36}, "F1": {"Vzz_1e21_V_per_m2": -3.01, "asymmetry": 0.06}, "F2": {"Vzz_1e21_V_per_m2": -7.07, "asymmetry": 0.33}, "F3": {"Vzz_1e21_V_per_m2": -7.23, "asymmetry": 0.3}}}, "structure": {"cell": {"a": 13.456, "b": 6.144, "c": 5.298, "beta": 108.39}, "sites": [["Tl", "4i", 0.2879, 0, 0.83], ["Ni", "2a", 0, 0, 0], ["Ni", "4h", 0, 0.2541, 0.5], ["F", "4i", 0.0815, 0, 0.3988], ["F", "4i", 0.4102, 0, 0.548], ["F", "8j", 0.0823, 0.2269, 0.8843]], "relaxed_in": "r²SCAN+U (U = 2.4 eV on Ni)", "starting_structure": "a calculated one from the Alexandria database"}, "ground_state": {"method": "r²SCAN+U", "program": "our DFT code", "energy_above_hull_meV_per_atom": 33, "magnetic_order": "ferromagnetic", "kind_of_order_is_decided_in_this_method": false}, "notes_on_the_results": {"notes": ["By Löwdin's projections, Ni1's d orbitals hold 8.20 electrons, and dxy + dx²−y² − (dxz + dyz)/2 − dz² is +0.01, with z along the axis of Vzz; Ni2's d orbitals hold 8.19 electrons, and dxy + dx²−y² − (dxz + dyz)/2 − dz² is −0.01, with z along the axis of Vzz. These counts move charge from anions to cations, so they compare only between sites with like neighbours, and to about 0.03 electron. A positive imbalance makes Vzz more positive, but uneven p orbitals, which aren't counted, often outweigh it.", "The gradient at Ni1 and Ni2 is less sure than the known error says. In our repeats of gradients over 0.3 × 10²¹ V/m² that passed our other checks, our DFT code's and VASP's sizes differed by over a quarter at 17 of 48 sites of Ni and 12 of 44 of Ir, against 4% of all others.", "The remaining notes are on the crystal's structure and ground state.", "The magnetic order is undecided, since the lowest states are too close to rank with confidence.", "The gap depends on the order: in r²SCAN+U and on the same k-points, another state, with opposed spins and no net moment, has a gap that is 0.17 eV wider."]}, "run_times": {"this_property": ["Our DFT code, r²SCAN+U single point with electric field gradients (13 atoms, 192 k-points, spin-polarised): 36 s on 16 vCPUs (Intel Xeon).", "Our DFT code, r²SCAN+U single point (13 atoms, 192 k-points, spin-polarised): 43 s on 16 vCPUs (Intel Xeon).", "Together these used 21 vCPU-minutes."]}}